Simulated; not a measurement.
{"material": "amorphous SiO₂/largely crystalline HfO₂ with an oxide layer of 50% Dy and 50% Li", "family": "dipole layers between amorphous silica and largely crystalline hafnia", "design": {"dopant": "Li", "codopant": "Dy", "share": 50}, "added_cations_1e14_per_cm2": {"Dy": 3.63, "Li": 3.63}, "method": "Learned potentials made this structure. NEP89 quenched the two films, and PET-MAD relaxed them, and then, with every mass set to 25 u, melted the middle of the stack at 5000 K, held it at 3200 K for 4.5 ps, cooled it to 1400 K in 9 ps and then to 100 K, and relaxed it. r²SCAN in our DFT code at 500 eV (PAW, Γ point, dipole correction) then relaxed it for up to 12 steps, towards 0.12 eV/Å. Atoms tagged 0 stayed where the potentials put them, and those tagged 2 moved as one body. The undoped stacks' and crystalline oxides' values were calculated beforehand in our DFT code, with the same PAW files. A threshold shift is the vacuum step of a blank, which is the same stack with a layer of HfO₂, less this stack's. The learned potential is poor for open 4f shells, so it melted Y in place of Dy, and only the DFT relaxation tells the two apart. There Dy is trivalent, with its 4f electrons held in the core, so their levels are left out of the gap.", "check_against_measurements": "This method missed its check: for six elements, differences between mean shifts were 0.32 V off, where 0.25 was allowed and predicting no change gives 0.44. That supports a large change's direction, and not its size. The other quantities are unchecked. Measured with Dy alone, in other stacks: about −0.25 V from a 1 nm cap, of which an unknown share reached the interface (Van Elshocht et al., Journal of Vacuum Science and Technology B 27, 209, 2009). No measured shift was compared for Li.", "limits": "There is no silicon channel, gate metal or fixed charge, and the layer was put at the interface by hand. The potentials have no explicit long-range electrostatics. PET-MAD's energies favour large dipoles more than r²SCAN's do, so it probably exaggerates differences between layers. The slab's free faces can set its gap. The melt's height is fixed by an assumed volume for each oxide, which the added thickness mostly repeats.", "note": "This is one small glass. Its step scatters from glass to glass by 0.6 to 1.2 V, depending on the layer, so only the mean of many is a prediction. A state's shares are as our DFT code divides it among the atoms, and another division would give other shares.", "caution": "Some of these results are doubtful; see the notes after them.", "zero_of_the_shifts": "The blank only adds HfO₂ to HfO₂, which should shift nothing, yet its vacuum step lies 0.26 ± 0.05 V from that of the stack with no layer, for an unknown cause. So the zero of these shifts is unsure by about that much, and those from the blank were mostly more negative than the measured ones.", "threshold_shift_of_all_cells_V": {"mean": -0.614, "standard_error": 0.071, "cells": 128, "mean_from_the_stack_with_no_layer": -0.349}, "r2SCAN": {"vacuum_step_hafnia_less_silica_eV": -0.315, "slab_gap_eV": 3.741, "highest_filled_state_shares": {"O": 0.95, "Si": 0.0, "Hf": 0.05, "Li": 0.0, "Dy": 0.0}, "lowest_empty_state_shares": {"O": 0.43, "Si": 0.01, "Hf": 0.52, "Li": 0.01, "Dy": 0.03}, "threshold_shift_V": -0.74, "largest_force_left_eV_per_angstrom": 0.109, "dopants": {"Dy": {"effective_coordination_number": 5.3, "oxygen_bond_angstrom": 2.24, "share_of_its_oxygens_on_Si": 0.42, "share_of_its_oxygens_on_Hf": 0.68}, "Li": {"effective_coordination_number": 2.54, "oxygen_bond_angstrom": 1.929, "share_of_its_oxygens_on_Si": 0.6, "share_of_its_oxygens_on_Hf": 0.5}}, "Si_O_Si_bridges": 42, "oxygens_on_one_Si": 12, "O_O_bonds": 0}, "structure_from_the_learned_potentials": {"cell_angstrom": [10.5, 10.5, 29.0], "elements": "O Si O O O Si Si Si Si O O Si O O Si O O Si O O O Si O O O O O Si Si Si O O O O O Si O Si O Si O O O Si Si O O O Si Si O O Si O Si O O O O O O Si O O Si O O O O O O Si Hf O O Hf O Hf O Hf O O Hf O Hf O O O O O Hf Hf Hf O O Hf O O O Hf O Hf O Hf O O O O Hf Hf Hf Hf O Hf O O O Hf O O O O O Hf O Hf O O O O Hf O O O O Hf O O O O O Hf O O Li Li O O O Dy O Dy O O Dy O O Dy Li Li", "tags": "0001011010000111101011011110001101000101110000011001111010000110010101112222112111222211111122212211222211112211122221122121221111122111212222111111111111111111", "positions_angstrom": [[9.705, 2.914, 5.56], [5.353, 4.503, 6.97], [2.316, 9.972, 6.084], [6.262, 3.525, 10.82], [0.91, 6.389, 7.9], [9.24, 6.247, 12.221], [6.616, 9.8, 11.226], [0.956, 6.766, 6.301], [1.596, 7.101, 11.904], [6.154, 0.969, 8.166], [7.594, 1.298, 5.998], [10.492, 2.656, 8.71], [0.578, 3.699, 7.614], [7.401, 8.584, 10.496], [4.921, 2.659, 11.189], [1.668, 7.332, 10.281], [2.28, 10.174, 10.441], [9.18, 1.547, 6.336], [5.29, 9.971, 10.276], [6.654, 5.392, 6.591], [2.207, 5.654, 12.265], [2.964, 8.782, 13.92], [1.204, 1.643, 9.088], [9.229, 10.086, 13.172], [6.006, 2.622, 15.305], [5.054, 1.59, 12.334], [7.192, 0.809, 18.632], [7.882, 5.614, 7.596], [3.874, 9.891, 6.621], [2.011, 6.292, 9.086], [0.103, 7.133, 12.517], [6.348, 6.192, 10.251], [5.508, 2.968, 6.453], [3.847, 3.804, 11.554], [10.183, 0.298, 5.986], [0.75, 9.684, 6.55], [4.953, 0.424, 5.918], [7.654, 7.134, 9.891], [9.308, 1.839, 7.935], [2.383, 4.354, 11.33], [10.182, 0.016, 10.58], [1.285, 3.266, 11.78], [0.666, 5.363, 5.478], [6.073, 1.426, 6.6], [3.725, 6.947, 6.783], [9.153, 5.271, 6.752], [5.13, 4.514, 8.591], [2.16, 4.84, 9.777], [10.166, 3.329, 11.616], [10.303, 4.247, 6.293], [4.221, 5.457, 6.326], [9.874, 3.352, 10.027], [1.018, 0.083, 9.589], [7.678, 0.525, 11.194], [6.323, 4.66, 9.687], [3.804, 10.355, 8.185], [3.231, 10.337, 13.724], [2.442, 7.147, 5.847], [4.506, 8.368, 6.546], [0.769, 9.697, 8.183], [0.193, 8.203, 6.084], [4.762, 3.557, 15.592], [6.183, 9.524, 12.742], [7.91, 7.113, 8.247], [4.909, 0.551, 9.135], [2.627, 8.194, 12.438], [7.689, 4.542, 8.818], [4.375, 1.889, 9.85], [3.37, 6.848, 8.38], [4.174, 7.992, 14.619], [8.945, 6.515, 10.639], [9.2, 0.477, 11.792], [0.955, 6.561, 23.084], [0.947, 2.559, 21.516], [0.955, 5.084, 21.7], [4.453, 1.307, 23.096], [9.956, 8.946, 19.725], [0.885, 7.086, 16.126], [2.705, 5.41, 23.516], [1.01, 7.65, 19.43], [0.862, 6.088, 18.121], [4.076, 3.704, 17.143], [6.202, 3.97, 21.99], [6.205, 0.159, 23.522], [0.951, 1.304, 23.096], [7.951, 10.338, 21.702], [1.912, 0.428, 16.122], [4.27, 0.724, 17.262], [9.784, 5.93, 15.924], [8.05, 6.689, 13.195], [2.8, 5.062, 18.287], [2.71, 2.14, 16.809], [7.953, 6.56, 23.086], [4.45, 7.808, 21.508], [0.953, 10.339, 21.694], [2.67, 9.918, 17.745], [2.702, 2.601, 23.47], [7.948, 2.56, 21.51], [9.487, 8.396, 15.602], [5.972, 10.051, 17.645], [6.206, 7.85, 23.464], [7.952, 1.309, 23.094], [4.454, 10.335, 21.707], [2.703, 3.969, 21.994], [9.587, 1.988, 12.3], [9.674, 1.342, 19.551], [2.675, 8.998, 19.672], [5.011, 5.062, 15.044], [6.203, 9.222, 21.992], [9.702, 9.225, 21.98], [4.385, 7.688, 19.41], [9.044, 10.304, 18.466], [1.136, 8.564, 17.525], [4.454, 6.555, 23.091], [2.697, 7.853, 23.461], [9.695, 2.605, 23.472], [7.949, 7.81, 21.501], [0.872, 2.469, 19.508], [2.068, 1.092, 18.668], [9.704, 5.415, 23.514], [4.452, 5.084, 21.701], [2.719, 6.489, 19.732], [9.703, 7.856, 23.451], [4.634, 6.756, 16.084], [4.45, 2.556, 21.511], [2.702, 9.221, 21.986], [1.295, 3.415, 17.545], [9.727, 0.426, 16.806], [9.744, 3.838, 19.783], [4.276, 8.596, 17.458], [8.265, 7.228, 16.82], [9.704, 0.161, 23.512], [6.203, 5.409, 23.514], [6.387, 9.982, 15.65], [7.71, 8.882, 17.752], [7.814, 2.659, 19.332], [2.698, 0.158, 23.515], [4.686, 6.144, 18.111], [7.952, 5.088, 21.699], [0.955, 7.81, 21.498], [6.2, 2.601, 23.465], [9.701, 3.972, 21.995], [6.5, 3.99, 19.908], [2.475, 3.804, 19.814], [3.26, 8.773, 9.893], [6.851, 5.51, 14.289], [2.657, 6.131, 16.286], [3.497, 2.618, 14.999], [1.587, 8.459, 14.768], [9.733, 4.508, 17.581], [5.781, 9.082, 19.61], [5.134, 0.843, 14.358], [8.131, 3.244, 17.544], [9.573, 4.647, 12.345], [7.571, 8.695, 14.154], [6.679, 7.03, 15.67], [8.464, 6.132, 18.365], [0.09, 10.204, 15.06], [3.244, 0.357, 11.881], [7.562, 5.643, 19.873]]}, "structure_after_r2SCAN": {"cell_angstrom": [10.5, 10.5, 29.0], "elements": "O Si O O O Si Si Si Si O O Si O O Si O O Si O O O Si O O O O O Si Si Si O O O O O Si O Si O Si O O O Si Si O O O Si Si O O Si O Si O O O O O O Si O O Si O O O O O O Si Hf O O Hf O Hf O Hf O O Hf O Hf O O O O O Hf Hf Hf O O Hf O O O Hf O Hf O Hf O O O O Hf Hf Hf Hf O Hf O O O Hf O O O O O Hf O Hf O O O O Hf O O O O Hf O O O O O Hf O O Li Li O O O Dy O Dy O O Dy O O Dy Li Li", "tags": "0001011010000111101011011110001101000101110000011001111010000110010101112222112111222211111122212211222211112211122221122121221111122111212222111111111111111111", "positions_angstrom": [[9.705, 2.914, 5.56], [5.353, 4.503, 6.97], [2.316, 9.972, 6.084], [6.287, 3.519, 10.805], [0.91, 6.389, 7.9], [9.327, 6.259, 12.178], [6.674, 9.811, 11.218], [0.956, 6.766, 6.301], [1.667, 7.09, 11.897], [6.154, 0.969, 8.166], [7.594, 1.298, 5.998], [10.492, 2.656, 8.71], [0.578, 3.699, 7.614], [7.442, 8.586, 10.482], [4.955, 2.648, 11.181], [1.684, 7.328, 10.277], [2.318, 10.183, 10.437], [9.18, 1.547, 6.336], [5.335, 9.985, 10.278], [6.654, 5.392, 6.591], [2.21, 5.618, 12.262], [3.182, 8.698, 13.847], [1.204, 1.643, 9.088], [9.339, 10.084, 13.159], [6.244, 2.548, 15.178], [5.12, 1.562, 12.298], [7.48, 0.69, 18.58], [7.882, 5.614, 7.596], [3.874, 9.891, 6.621], [2.011, 6.292, 9.086], [0.168, 7.177, 12.484], [6.38, 6.19, 10.262], [5.508, 2.968, 6.453], [3.889, 3.804, 11.546], [10.183, 0.298, 5.986], [0.75, 9.684, 6.55], [4.953, 0.424, 5.918], [7.686, 7.132, 9.89], [9.308, 1.839, 7.935], [2.418, 4.333, 11.313], [10.222, 0.013, 10.572], [1.337, 3.22, 11.743], [0.666, 5.363, 5.478], [6.073, 1.426, 6.6], [3.725, 6.947, 6.783], [9.153, 5.271, 6.752], [5.13, 4.514, 8.591], [2.174, 4.837, 9.77], [10.218, 3.326, 11.6], [10.303, 4.247, 6.293], [4.221, 5.457, 6.326], [9.89, 3.37, 10.018], [1.049, 0.079, 9.585], [7.742, 0.53, 11.184], [6.329, 4.663, 9.686], [3.804, 10.355, 8.185], [3.4, 10.258, 13.653], [2.442, 7.147, 5.847], [4.506, 8.368, 6.546], [0.769, 9.697, 8.183], [0.193, 8.203, 6.084], [5.002, 3.474, 15.501], [6.298, 9.52, 12.745], [7.91, 7.113, 8.247], [4.909, 0.551, 9.135], [2.805, 8.117, 12.36], [7.689, 4.542, 8.818], [4.379, 1.892, 9.844], [3.37, 6.848, 8.38], [4.41, 7.924, 14.53], [9.003, 6.514, 10.599], [9.26, 0.482, 11.791], [1.268, 6.442, 23.014], [1.26, 2.44, 21.446], [1.268, 4.965, 21.63], [4.766, 1.188, 23.026], [10.25, 8.817, 19.669], [1.157, 6.964, 16.075], [3.018, 5.291, 23.446], [1.31, 7.535, 19.372], [1.143, 5.974, 18.061], [4.346, 3.601, 17.057], [6.516, 3.851, 21.92], [6.518, 0.04, 23.452], [1.265, 1.185, 23.026], [8.264, 10.218, 21.632], [2.195, 0.313, 16.052], [4.544, 0.626, 17.206], [10.054, 5.825, 15.842], [8.129, 6.684, 13.136], [3.076, 4.948, 18.231], [2.994, 2.022, 16.764], [8.267, 6.441, 23.017], [4.763, 7.688, 21.438], [1.266, 10.22, 21.624], [2.942, 9.808, 17.675], [3.015, 2.482, 23.4], [8.262, 2.441, 21.44], [9.719, 8.309, 15.515], [6.252, 9.95, 17.601], [6.519, 7.731, 23.394], [8.266, 1.189, 23.024], [4.767, 10.216, 21.637], [3.016, 3.849, 21.924], [9.622, 2.001, 12.284], [9.974, 1.205, 19.506], [2.972, 8.883, 19.602], [5.227, 4.986, 14.962], [6.516, 9.103, 21.922], [10.015, 9.106, 21.91], [4.676, 7.573, 19.346], [9.319, 10.17, 18.433], [1.417, 8.448, 17.461], [4.767, 6.436, 23.021], [3.01, 7.734, 23.391], [10.009, 2.485, 23.402], [8.262, 7.691, 21.431], [1.15, 2.351, 19.442], [2.353, 0.978, 18.601], [10.017, 5.296, 23.444], [4.766, 4.965, 21.631], [3.015, 6.372, 19.667], [10.017, 7.736, 23.381], [4.868, 6.685, 16.02], [4.763, 2.437, 21.441], [3.015, 9.102, 21.916], [1.569, 3.3, 17.489], [10.043, 0.286, 16.791], [10.039, 3.725, 19.7], [4.553, 8.49, 17.385], [8.526, 7.111, 16.724], [10.018, 0.041, 23.442], [6.517, 5.289, 23.445], [6.609, 9.918, 15.595], [7.984, 8.775, 17.653], [8.118, 2.542, 19.262], [3.012, 0.039, 23.445], [4.953, 6.039, 18.019], [8.266, 4.968, 21.629], [1.269, 7.69, 21.428], [6.513, 2.482, 23.395], [10.014, 3.853, 21.925], [6.809, 3.874, 19.833], [2.779, 3.679, 19.738], [3.301, 8.731, 10.047], [6.978, 5.496, 14.183], [2.913, 6.022, 16.204], [3.733, 2.527, 14.93], [1.822, 8.343, 14.704], [10.019, 4.39, 17.499], [6.079, 8.959, 19.531], [5.318, 0.754, 14.315], [8.436, 3.092, 17.464], [9.682, 4.669, 12.32], [7.747, 8.684, 14.132], [6.907, 6.948, 15.617], [8.756, 6.021, 18.271], [0.336, 10.106, 15.008], [3.316, 0.391, 11.87], [7.882, 5.514, 19.796]]}, "notes_on_the_results": {"known_limit": "Where our DFT code holds a lanthanide's 4f shell in the core, it uses pslibrary's PAW files with an added f projector. That projector was set by agreement with VASP, so a repeat in VASP isn't wholly independent. "}, "run_times": ["melt and quench of 2 cells with the learned potential PET-MAD, 64 runs (160 atoms): 2,082 to 7,195 s each on 4 vCPUs (AMD EPYC, Intel Xeon).", "r²SCAN relaxation in our DFT code, 128 runs (160 atoms): 103 to 866 s each on 16 vCPUs (AMD EPYC, Intel Xeon).", "HSE06 single point in our DFT code, 4 runs (160 atoms): 633 to 886 s each on 16 vCPUs (AMD EPYC, Intel Xeon)."]}